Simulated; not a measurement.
{"formula": "Zr6Sb2As", "space_group": "Amm2", "property": "Bader charges", "method": {"name": "r²SCAN, with Bader's analysis of the density", "program": "our DFT code", "known_error": "In our tests on over 100 crystals, our DFT code's and VASP's mean charges of an element differed by 0.01 e in the median, and by about 0.3 e at most, in perchlorates, where our DFT code's match a calculation with all the electrons."}, "notes": ["Sites are numbered by element in the order of the structure's list, and are given only where an element's atoms differ by 0.05 e or more.", "A Bader charge is not an oxidation state: in a salt it's usually smaller, and in an alloy it also counts how the atoms share the space.", "Our own script averages the atoms' charges, and gives any maximum of the density on a bond between two like atoms of a non-metal or metalloid to those atoms.", "Electrons between the atoms, as in an electride, count as an atom's unless the density has a maximum there.", "The values leave out spin–orbit coupling."], "structure": {"cell": {"a": 3.902, "b": 13.162, "c": 7.622}, "sites": [["Zr", "2a", 0, 0, 0], ["Zr", "2b", 0.5, 0, 0.3474], ["Zr", "4d", 0, 0.1208, 0.6223], ["Zr", "4e", 0.5, 0.1972, 0.9449], ["Sb", "4d", 0, 0.1691, 0.2472], ["As", "2b", 0.5, 0, 0.7564]], "relaxed_in": "r²SCAN", "starting_structure": "a calculated one from the Alexandria database"}, "values": {"mean_charges_e": {"Zr": 0.95, "Sb": -1.84, "As": -2.02}, "charges_of_unlike_sites_e": {"Zr1": 0.94, "Zr2": 0.93, "Zr3": 0.91, "Zr4": 1.01}, "mean_basin_volumes_Å3": {"Zr": 18.2, "Sb": 31.1, "As": 24.2}}, "ground_state": {"method": "r²SCAN", "program": "our DFT code", "energy_above_hull_meV_per_atom": 10, "magnetic_order": "none"}, "run_times": {"this_property": ["Our DFT code, r²SCAN single point with Bader charges (9 atoms, 480 k-points): 53 s on 4 vCPUs (AMD EPYC)."]}}